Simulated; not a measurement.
{"material": "amorphous SiO₂/largely crystalline HfO₂ with an oxide layer of 75% Sc and 25% Ga", "family": "dipole layers between amorphous silica and largely crystalline hafnia", "design": {"dopant": "Ga", "codopant": "Sc", "share": 75}, "added_cations_1e14_per_cm2": {"Ga": 1.81, "Sc": 5.44}, "method": "Learned potentials made this structure. NEP89 quenched the two films, and PET-MAD relaxed them, and then, with every mass set to 25 u, melted the middle of the stack at 5000 K, held it at 3200 K for 4.5 ps, cooled it to 1400 K in 9 ps and then to 100 K, and relaxed it. r²SCAN at 500 eV (PAW, Γ point, dipole correction) then relaxed it for up to 12 steps, towards 0.12 eV/Å. Atoms tagged 0 stayed where the potentials put them, and those tagged 2 moved as one body. The undoped stacks' and crystalline oxides' values were calculated beforehand in the DFT code, with the same PAW files. A threshold shift is the vacuum step of a blank, which is the same stack with a layer of HfO₂, less this stack's.", "check_against_measurements": "This method missed its check: for six elements, differences between mean shifts were 0.32 V off, where 0.25 was allowed and predicting no change gives 0.44. That supports a large change's direction, and not its size. The other quantities are unchecked. No measured shift was compared for Ga. Measured with Sc alone, in other stacks: −0.05 V for a whole film of its oxide, with fixed charge taken out (Adachi et al., ECS Transactions 11(4), 157, 2007).", "limits": "There is no silicon channel, gate metal or fixed charge, and the layer was put at the interface by hand. The potentials have no explicit long-range electrostatics. PET-MAD's energies favour large dipoles more than r²SCAN's do, so it probably exaggerates differences between layers. The slab's free faces can set its gap. The melt's height is fixed by an assumed volume for each oxide, which the added thickness mostly repeats.", "note": "This is one small glass. Its step scatters from glass to glass by 0.6 to 1.2 V, depending on the layer, so only the mean of many is a prediction. A state's shares are as the DFT code divides it among the atoms, and another division would give other shares.", "zero_of_the_shifts": "The blank only adds HfO₂ to HfO₂, which should shift nothing, yet its vacuum step lies 0.26 ± 0.05 V from that of the stack with no layer, for an unknown cause. So the zero of these shifts is unsure by about that much, and those from the blank were mostly more negative than the measured ones. This layer's mean shift is negative from the blank and positive from the stack with no layer, so the calculation doesn't show which way it moves a threshold.", "threshold_shift_of_all_cells_V": {"mean": -0.206, "standard_error": 0.065, "cells": 125, "mean_from_the_stack_with_no_layer": 0.062}, "r2SCAN": {"vacuum_step_hafnia_less_silica_eV": -0.475, "slab_gap_eV": 3.927, "highest_filled_state_shares": {"O": 0.94, "Si": 0.01, "Hf": 0.03, "Ga": 0.0, "Sc": 0.02}, "lowest_empty_state_shares": {"O": 0.57, "Si": 0.26, "Hf": 0.07, "Ga": 0.02, "Sc": 0.07}, "threshold_shift_V": -1.354, "largest_force_left_eV_per_angstrom": 0.172, "dopants": {"Ga": {"effective_coordination_number": 4.7, "oxygen_bond_angstrom": 1.965, "share_of_its_oxygens_on_Si": 0.67, "share_of_its_oxygens_on_Hf": 0.33}, "Sc": {"effective_coordination_number": 4.62, "oxygen_bond_angstrom": 2.069, "share_of_its_oxygens_on_Si": 0.41, "share_of_its_oxygens_on_Hf": 0.76}}, "Si_O_Si_bridges": 36, "oxygens_on_one_Si": 23, "O_O_bonds": 0}, "structure_from_the_learned_potentials": {"cell_angstrom": [10.5, 10.5, 29.0], "elements": "O O Si O O Si O O O O Si Si O Si O O Si Si Si O Si O O O Si Si O O O O Si Si O O O O Si O O O O O Si O Si Si O Si O O O O Si O O O O O O O O Si O Si Si Si O O Si O O O O O Hf O O O O O O Hf Hf Hf Hf O Hf Hf O O O O O O O Hf O Hf O O O O O O Hf O Hf Hf O O Hf O Hf O O O O O Hf Hf Hf O O Hf O O O Hf O O O Hf Hf O O Hf O O O O Hf Hf O O Ga O Sc Ga O O Sc O O Sc Sc O O O Sc O Sc O O O", "tags": "10011100110111100111001010010100011010000001010000110001011001111111010121122121211112211111222221211221122211222122111111112222111221221211222211111111111111111111", "positions_angstrom": [[10.207, 4.481, 11.947], [4.109, 6.675, 7.616], [1.584, 4.051, 8.14], [0.669, 2.137, 11.005], [8.718, 6.145, 13.299], [0.127, 3.603, 10.629], [2.352, 7.379, 5.863], [8.678, 5.124, 7.757], [2.762, 2.475, 12.675], [9.143, 3.517, 9.875], [1.629, 8.667, 6.584], [9.125, 9.602, 11.101], [5.604, 1.04, 12.416], [0.834, 8.38, 9.564], [7.138, 5.714, 11.399], [1.655, 8.47, 8.21], [7.398, 9.168, 8.673], [5.311, 9.92, 11.951], [2.11, 1.574, 11.524], [8.272, 8.281, 15.157], [3.836, 0.393, 6.441], [2.869, 3.189, 7.672], [0.99, 7.152, 10.481], [0.127, 3.354, 7.975], [8.845, 4.89, 15.905], [7.943, 5.652, 6.393], [7.91, 9.407, 5.573], [3.116, 1.572, 10.25], [6.96, 10.434, 7.752], [4.171, 9.532, 13.078], [5.672, 6.67, 8.036], [6.789, 10.482, 6.132], [5.194, 10.15, 5.891], [4.568, 6.167, 11.392], [6.085, 1.074, 18.416], [5.534, 3.272, 6.798], [10.107, 10.327, 17.993], [0.074, 8.82, 6.096], [6.182, 8.06, 8.732], [6.534, 6.389, 6.705], [7.602, 4.289, 5.52], [2.514, 9.981, 6.189], [3.943, 3.288, 6.442], [5.797, 1.741, 9.953], [9.007, 8.393, 6.298], [6.148, 2.356, 11.477], [3.984, 0.674, 8.047], [2.973, 6.073, 6.61], [8.116, 2.613, 7.423], [3.692, 1.853, 5.688], [4.682, 9.978, 10.434], [1.373, 4.309, 9.775], [9.042, 3.619, 8.271], [3.614, 4.779, 5.788], [7.008, 1.477, 5.487], [5.338, 3.794, 11.322], [8.846, 6.849, 5.746], [6.577, 8.98, 12.116], [8.598, 0.874, 14.655], [8.65, 8.45, 7.897], [5.913, 5.393, 9.004], [4.425, 0.882, 9.614], [10.438, 9.594, 10.012], [9.882, 0.636, 13.736], [5.941, 4.766, 15.825], [5.712, 5.293, 10.682], [9.033, 8.092, 11.69], [0.45, 1.839, 13.948], [7.038, 2.917, 6.257], [7.915, 9.825, 10.037], [1.665, 5.462, 7.362], [7.572, 2.805, 12.096], [0.424, 5.945, 23.506], [0.965, 7.512, 13.434], [2.85, 4.277, 19.283], [8.064, 7.686, 21.498], [5.343, 0.691, 21.693], [9.185, 6.02, 19.733], [8.108, 2.434, 23.452], [1.797, 7.54, 15.939], [0.418, 2.445, 23.512], [2.043, 2.996, 14.514], [5.389, 9.498, 18.166], [10.198, 7.907, 15.214], [6.496, 7.675, 15.699], [0.416, 9.448, 23.513], [6.816, 4.186, 23.079], [3.002, 7.541, 19.362], [9.402, 9.649, 19.392], [4.13, 9.422, 19.878], [5.962, 1.411, 15.784], [4.832, 5.964, 16.031], [8.064, 4.184, 21.494], [8.108, 9.431, 23.458], [5.343, 4.191, 21.689], [1.566, 7.696, 23.084], [0.093, 0.693, 21.696], [2.091, 9.25, 13.424], [2.814, 7.702, 21.497], [3.716, 2.37, 19.537], [6.144, 3.608, 16.933], [8.064, 0.683, 21.5], [5.343, 7.694, 21.691], [8.994, 2.397, 19.862], [2.191, 9.275, 16.956], [0.091, 7.696, 21.697], [4.228, 2.442, 21.978], [6.814, 7.686, 23.082], [0.968, 3.731, 19.168], [3.675, 0.285, 17.639], [1.564, 0.696, 23.087], [8.113, 5.93, 23.452], [9.479, 2.44, 21.981], [6.854, 9.468, 19.675], [5.667, 2.439, 23.506], [2.859, 9.447, 23.457], [9.356, 0.241, 12.197], [2.714, 10.042, 15.129], [9.61, 4.143, 19.094], [2.604, 5.583, 16.268], [7.774, 0.745, 19.401], [3.501, 2.048, 15.508], [3.832, 8.157, 17.649], [4.63, 2.239, 17.257], [2.814, 4.194, 21.493], [2.864, 5.946, 23.448], [2.862, 2.449, 23.455], [9.481, 5.94, 21.98], [8.648, 3.787, 14.712], [10.47, 9.153, 16.895], [4.069, 5.862, 19.932], [9.477, 9.443, 21.984], [6.813, 0.686, 23.084], [2.114, 6.051, 18.301], [5.67, 5.94, 23.503], [4.231, 5.943, 21.975], [7.358, 5.654, 16.026], [0.093, 4.191, 21.695], [3.567, 3.999, 17.429], [8.792, 0.757, 17.577], [1.569, 4.193, 23.082], [4.227, 9.443, 21.982], [5.666, 9.439, 23.51], [2.814, 0.7, 21.5], [8.319, 4.33, 12.842], [0.977, 0.678, 18.092], [10.352, 6.554, 12.122], [7.311, 7.289, 12.51], [0.19, 9.757, 14.192], [5.981, 7.009, 13.846], [7.835, 2.023, 15.945], [9.907, 6.077, 15.942], [2.97, 4.93, 14.264], [4.647, 0.358, 14.774], [2.619, 0.509, 19.407], [1.838, 0.014, 11.973], [8.957, 3.908, 17.222], [1.313, 4.147, 15.977], [4.65, 5.492, 13.322], [5.855, 4.226, 14.307], [8.05, 7.841, 19.346], [1.712, 9.017, 18.986], [5.484, 9.37, 15.991], [6.758, 7.847, 17.804]]}, "structure_after_r2SCAN": {"cell_angstrom": [10.5, 10.5, 29.0], "elements": "O O Si O O Si O O O O Si Si O Si O O Si Si Si O Si O O O Si Si O O O O Si Si O O O O Si O O O O O Si O Si Si O Si O O O O Si O O O O O O O O Si O Si Si Si O O Si O O O O O Hf O O O O O O Hf Hf Hf Hf O Hf Hf O O O O O O O Hf O Hf O O O O O O Hf O Hf Hf O O Hf O Hf O O O O O Hf Hf Hf O O Hf O O O Hf O O O Hf Hf O O Hf O O O O Hf Hf O O Ga O Sc Ga O O Sc O O Sc Sc O O O Sc O Sc O O O", "tags": "10011100110111100111001010010100011010000001010000110001011001111111010121122121211112211111222221211221122211222122111111112222111221221211222211111111111111111111", "positions_angstrom": [[10.129, 4.413, 11.925], [4.109, 6.675, 7.616], [1.584, 4.051, 8.14], [0.566, 2.065, 10.898], [8.806, 6.294, 13.328], [0.092, 3.559, 10.597], [2.352, 7.379, 5.863], [8.678, 5.124, 7.757], [2.617, 2.473, 12.562], [9.103, 3.525, 9.861], [1.629, 8.667, 6.584], [9.067, 9.617, 11.056], [5.459, 1.028, 12.38], [0.554, 8.287, 9.344], [7.18, 5.611, 11.479], [1.655, 8.47, 8.21], [7.398, 9.168, 8.673], [5.209, 9.891, 11.927], [2.0, 1.511, 11.443], [7.879, 8.225, 14.787], [3.836, 0.393, 6.441], [2.869, 3.189, 7.672], [0.342, 6.876, 9.923], [0.127, 3.354, 7.975], [8.554, 4.876, 15.755], [7.943, 5.652, 6.393], [7.91, 9.407, 5.573], [3.028, 1.522, 10.194], [6.96, 10.434, 7.752], [4.027, 9.485, 12.987], [5.672, 6.67, 8.036], [6.789, 10.482, 6.132], [5.194, 10.15, 5.891], [4.578, 6.179, 11.262], [5.665, 0.991, 18.256], [5.534, 3.272, 6.798], [9.677, 10.169, 17.67], [0.074, 8.82, 6.096], [6.182, 8.06, 8.732], [6.534, 6.389, 6.705], [7.602, 4.289, 5.52], [2.514, 9.981, 6.189], [3.943, 3.288, 6.442], [5.706, 1.766, 9.933], [9.007, 8.393, 6.298], [6.05, 2.329, 11.464], [3.984, 0.674, 8.047], [2.973, 6.073, 6.61], [8.116, 2.613, 7.423], [3.692, 1.853, 5.688], [4.653, 9.952, 10.386], [1.37, 4.266, 9.786], [9.042, 3.619, 8.271], [3.614, 4.779, 5.788], [7.008, 1.477, 5.487], [5.272, 3.806, 11.348], [8.846, 6.849, 5.746], [6.49, 8.989, 12.133], [8.408, 0.831, 14.516], [8.65, 8.45, 7.897], [5.913, 5.393, 9.004], [4.369, 0.864, 9.61], [10.394, 9.558, 9.992], [9.726, 0.573, 13.657], [5.628, 4.718, 15.778], [5.744, 5.279, 10.671], [8.909, 8.124, 11.642], [0.3, 1.754, 13.88], [7.038, 2.917, 6.257], [7.858, 9.869, 10.016], [1.665, 5.462, 7.362], [7.496, 2.746, 12.006], [-0.024, 5.86, 23.227], [0.873, 7.45, 13.011], [2.42, 4.232, 19.006], [7.616, 7.601, 21.218], [4.896, 0.606, 21.413], [8.778, 5.936, 19.482], [7.66, 2.349, 23.173], [1.445, 7.544, 15.522], [-0.029, 2.36, 23.232], [1.824, 2.995, 14.369], [4.969, 9.439, 17.939], [9.814, 7.695, 14.798], [6.143, 7.624, 15.53], [-0.031, 9.363, 23.234], [6.368, 4.1, 22.8], [2.562, 7.488, 19.082], [9.0, 9.544, 19.108], [3.701, 9.338, 19.613], [5.696, 1.415, 15.678], [4.552, 5.958, 15.892], [7.616, 4.098, 21.215], [7.66, 9.346, 23.179], [4.895, 4.106, 21.41], [1.118, 7.611, 22.804], [-0.354, 0.608, 21.416], [1.935, 9.157, 13.306], [2.366, 7.617, 21.218], [3.305, 2.327, 19.266], [5.782, 3.625, 16.952], [7.616, 0.598, 21.22], [4.895, 7.609, 21.412], [8.597, 2.292, 19.591], [1.739, 9.25, 16.672], [-0.356, 7.61, 21.418], [3.78, 2.356, 21.699], [6.367, 7.601, 22.803], [0.549, 3.655, 18.878], [3.278, 0.237, 17.428], [1.116, 0.61, 22.808], [7.665, 5.845, 23.173], [9.031, 2.355, 21.702], [6.46, 9.364, 19.414], [5.219, 2.354, 23.227], [2.412, 9.362, 23.178], [9.26, 0.298, 12.092], [2.472, 10.056, 14.966], [9.197, 4.055, 18.872], [2.303, 5.632, 16.017], [7.383, 0.64, 19.142], [3.232, 2.032, 15.374], [3.381, 8.104, 17.356], [4.286, 2.231, 17.148], [2.367, 4.109, 21.214], [2.417, 5.861, 23.168], [2.414, 2.364, 23.176], [9.033, 5.855, 21.701], [8.433, 3.848, 14.488], [10.023, 8.98, 16.606], [3.625, 5.804, 19.658], [9.029, 9.358, 21.705], [6.365, 0.601, 22.805], [1.679, 6.018, 18.015], [5.223, 5.854, 23.224], [3.784, 5.857, 21.696], [7.055, 5.597, 15.89], [-0.355, 4.105, 21.416], [3.183, 3.988, 17.183], [8.376, 0.639, 17.309], [1.121, 4.108, 22.802], [3.779, 9.358, 21.703], [5.218, 9.354, 23.231], [2.366, 0.615, 21.221], [8.242, 4.319, 12.668], [0.562, 0.531, 17.692], [10.202, 6.501, 11.829], [7.276, 7.376, 12.666], [-0.022, 9.635, 14.026], [5.781, 6.838, 13.686], [7.571, 1.994, 15.751], [9.553, 6.101, 15.977], [2.771, 4.914, 14.064], [4.39, 0.387, 14.645], [2.173, 0.42, 19.126], [1.734, -0.031, 11.898], [8.612, 3.772, 16.979], [0.981, 4.242, 15.671], [4.492, 5.298, 13.142], [5.553, 4.062, 14.31], [7.658, 7.737, 19.084], [1.288, 8.97, 18.743], [5.172, 9.343, 15.804], [6.344, 7.736, 17.583]]}, "run_times": ["melt and quench of 2 cells with the learned potential PET-MAD, 64 runs (164 atoms): 4,152 to 5,146 s each on 4 vCPUs (AMD EPYC).", "r²SCAN relaxation, 127 runs (164 atoms): 97 to 1,127 s each on 16 vCPUs (AMD EPYC, Intel Xeon).", "HSE06 single point, 4 runs (164 atoms): 407 to 981 s each on 16 vCPUs (AMD EPYC, Intel Xeon)."]}